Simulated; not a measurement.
{"formula": "Ca3EuV4O12", "space_group": "Pm", "property": "electric field gradients and quadrupole couplings", "method": {"name": "r²SCAN+U (U = 1 eV on V)", "program": "dft", "known_error": "In our tests on 74 crystals, none a known magnet or with a U, 83 quadrupole couplings lay typically 10% from the measured ones, but small ones can be far off, and in four salts with nearly degenerate d orbitals Fe's Mössbauer splittings were mostly 1.6 to 3 times too large."}, "notes": ["The gradients are for atoms at rest. Vzz is the tensor's principal value of largest size. A coupling is the size of eQVzz/h, for the isotope's tabulated quadrupole moment Q (Stone, IAEA, INDC(NDS)-0833, 2021). A site's number counts its element's sites in the structure's order.", "Spin–orbit coupling is left out, which can move the gradients at and beside Eu. In our tests it moved some heavy elements' by next to nothing, and Bi's in Bi₂Se₃ by over half.", "The remaining notes are on the crystal's structure and ground state.", "r²SCAN puts Eu's filled 4f levels too high, which narrows the gap of a compound of divalent Eu or closes it, and its volume can be 5% too small. It also binds trivalent Eu too weakly, by about 0.6 eV for each Eu atom beyond its usual error, in our test against measurement.", "r²SCAN+U can choose the wrong magnetic order, or give one to a crystal that really has none."], "caution": "Some of these results are doubtful; see the notes after them.", "values": {"sites": {"Ca1": {"Vzz_1e21_V_per_m2": -1.7, "asymmetry": 0.59, "isotope": "43Ca", "quadrupole_coupling_size_MHz": 1.68, "highest_NQR_line_MHz": 0.346}, "Ca2": {"Vzz_1e21_V_per_m2": -2.46, "asymmetry": 0.33, "isotope": "43Ca", "quadrupole_coupling_size_MHz": 2.43, "highest_NQR_line_MHz": 0.514}, "Ca3": {"Vzz_1e21_V_per_m2": -2.43, "asymmetry": 0.43, "isotope": "43Ca", "quadrupole_coupling_size_MHz": 2.39, "highest_NQR_line_MHz": 0.503}, "Eu": {"Vzz_1e21_V_per_m2": null}, "V1": {"Vzz_1e21_V_per_m2": 3.69, "asymmetry": 0.33, "Vzz_axis": "towards a neighbouring O", "isotope": "51V", "quadrupole_coupling_size_MHz": 4.64, "highest_NQR_line_MHz": 0.984}, "V2": {"Vzz_1e21_V_per_m2": 3.57, "asymmetry": 0.41, "Vzz_axis": "towards a neighbouring O", "isotope": "51V", "quadrupole_coupling_size_MHz": 4.49, "highest_NQR_line_MHz": 0.946}, "O1": {"Vzz_1e21_V_per_m2": 4.53, "asymmetry": 0.52, "isotope": "17O", "quadrupole_coupling_size_MHz": 2.81, "highest_NQR_line_MHz": 0.804}, "O2": {"Vzz_1e21_V_per_m2": 4.57, "asymmetry": 0.49, "isotope": "17O", "quadrupole_coupling_size_MHz": 2.83, "highest_NQR_line_MHz": 0.813}, "O3": {"Vzz_1e21_V_per_m2": 4.31, "asymmetry": 0.42, "isotope": "17O", "quadrupole_coupling_size_MHz": 2.67, "highest_NQR_line_MHz": 0.774}, "O4": {"Vzz_1e21_V_per_m2": 4.26, "asymmetry": 0.65, "isotope": "17O", "quadrupole_coupling_size_MHz": 2.64, "highest_NQR_line_MHz": 0.739}, "O5": {"Vzz_1e21_V_per_m2": 2.57, "asymmetry": 0.8, "isotope": "17O", "quadrupole_coupling_size_MHz": 1.59, "highest_NQR_line_MHz": 0.434}, "O6": {"Vzz_1e21_V_per_m2": 2.65, "asymmetry": 0.59, "isotope": "17O", "quadrupole_coupling_size_MHz": 1.64, "highest_NQR_line_MHz": 0.464}, "O7": {"Vzz_1e21_V_per_m2": 2.8, "asymmetry": 0.96, "isotope": "17O", "quadrupole_coupling_size_MHz": 1.73, "highest_NQR_line_MHz": 0.461}, "O8": {"Vzz_1e21_V_per_m2": 2.81, "asymmetry": 0.6, "isotope": "17O", "quadrupole_coupling_size_MHz": 1.74, "highest_NQR_line_MHz": 0.491}}}, "structure": {"cell": {"a": 5.289, "b": 7.715, "c": 5.361, "beta": 90.08}, "sites": [["Ca", "1a", 0, 0, 0], ["Ca", "1a", 0.495, 0, 0.5024], ["Ca", "1b", 0.5017, 0.5, 0.5774], ["Eu", "1b", 0.9941, 0.5, 0.0731], ["V", "2c", 0.497, 0.2468, 0.0399], ["V", "2c", 0.998, 0.2472, 0.54], ["O", "1a", 0.5634, 0, 0.059], ["O", "1a", 0.9304, 0, 0.5492], ["O", "1b", 0.0637, 0.5, 0.5337], ["O", "1b", 0.4367, 0.5, 0.0215], ["O", "2c", 0.2121, 0.2198, 0.2405], ["O", "2c", 0.2793, 0.2153, 0.7429], ["O", "2c", 0.7148, 0.285, 0.3357], ["O", "2c", 0.7801, 0.2778, 0.8356]], "relaxed_in": "r²SCAN+U (U = 1 eV on V)", "starting_structure": "a guess, made by putting other elements into another crystal's structure, and relaxing or resizing it with learned potentials"}, "ground_state": {"method": "r²SCAN+U", "program": "dft", "energy_above_hull_meV_per_atom": 0, "magnetic_order": "ferrimagnetic", "kind_of_order_is_decided_in_this_method": false}, "notes_on_the_results": {"notes": ["In 10²¹ V/m², Vzz comes out as −8.66 (asymmetry 0.72) at Eu. That isn't given as a value, since the f shell isn't half full, and this calculation can't be relied on for which of its orbitals are filled.", "By Löwdin's projections, V1's d orbitals hold 3.21 electrons, and dxy + dx²−y² − (dxz + dyz)/2 − dz² is +0.52, with z along the axis of Vzz; V2's d orbitals hold 3.21 electrons, and dxy + dx²−y² − (dxz + dyz)/2 − dz² is +0.51, with z along the axis of Vzz. These counts move charge from anions to cations, so they compare only between sites with like neighbours, and to about 0.03 electron. A positive imbalance makes Vzz more positive, but uneven p orbitals, which aren't counted, often outweigh it.", "At Ca1, Ca2, Ca3, O1, O2, O3, O4, O5, O6, O7 and O8, a coarser mesh of k-points may change the gradient by up to a quarter, or by 0.04 × 10²¹ V/m² where it is small.", "The gradients are those of the magnetic state, whose order, uneven filling of the orbitals or slight distortion can give a site a gradient or an asymmetry that the structure's symmetry forbids. Where it makes a site's atoms differ, the largest is given. Vzz runs from +3.44 to +3.57 at V2, from −2.73 to +2.80 at O7 and from +2.71 to +2.81 at O8. An NQR line leaves out the hyperfine field of that order, which would split it.", "Where the asymmetry is near 1, Vzz's sign and axis say little.", "The remaining notes are on the crystal's structure and ground state.", "Its Eu has a moment of about 6 μB, which marks it as trivalent, or nearly so. The real trivalent ion has no moment in its ground state, since its orbital moment, which is left out here, cancels its spin. r²SCAN+U also puts its one empty majority-spin 4f level at or just above the Fermi level, which closes any real gap or makes it far too narrow.", "The magnetic order is undecided, since most of the net moment is that of Eu spins, alone or in chains or layers, on which the other spins' couplings largely cancel, and no order was obtained that differs only in that these alternate.", "The electrons with a U may settle in several states, and this is the lowest that a search found in this cell.", "The crystal comes out as a metal with its U, which suits insulators: a U favours moments, and an order of charges or orbitals that would open a gap can be missed."]}, "run_times": {"this_property": ["r²SCAN+U single point with electric field gradients, 2 runs (20 atoms, spin-polarised): 7.0 min (392 k-points) and 11 min (840 k-points) on 16 vCPUs (Intel Xeon).", "r²SCAN+U single point (20 atoms, 392 k-points, spin-polarised): 9.8 min on 16 vCPUs (Intel Xeon).", "Together these used 7.3 vCPU-hours."]}}